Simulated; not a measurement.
{"formula": "PbMoO4", "space_group": "I4_1/a", "property": "an insulator's quasiparticle gap, as photoemission measures it", "method": {"name": "G₀W₀, starting from the crystal as relaxed in r²SCAN", "program": "dft", "settings": {"start": "HSE06"}, "as_run": ["G₀W₀ from HSE06, by the DFT code, on the structure that r²SCAN relaxed in the DFT code, with the screening's full dependence on frequency and without spin–orbit coupling or phonons."], "by_quantity": ["band gap, least direct gap: G₀W₀ from HSE06"], "in_general": "One step of many-body perturbation theory corrects a starting functional's band edges for screened exchange and correlation. Excitons, phonons and spin–orbit coupling, which usually lower absorption edges, are left out. Started from r²SCAN it averaged 0.1 eV above 24 simple solids' measured gaps, and started from HSE06 0.3, scattering by 0.2. From r²SCAN, shallow filled d levels left gaps too narrow, by 1.4 eV in CuCl and 0.5 in ZnO, probably partly because our basis is incomplete. The DFT code calculates the quasiparticle levels. Our own scripts extrapolate them in plane waves and k-points, interpolate the corrections onto the crystal's denser bands, and for heavy atoms may estimate spin–orbit coupling from its effect in r²SCAN."}, "notes": ["G₀W₀ from HSE06, by the DFT code, on the structure that r²SCAN relaxed in the DFT code, with the screening's full dependence on frequency and without spin–orbit coupling or phonons."], "caution": "Some of these results are doubtful; see the notes after them.", "structure": {"origin_choice": 2, "cell": {"a": 5.455, "c": 12.067}, "sites": [["Pb", "4a", 0, 0.25, 0.125], ["Mo", "4b", 0, 0.25, 0.625], ["O", "16f", 0.1385, 0.0165, 0.7063]], "relaxed_in": "r²SCAN", "starting_structure": "a measured one from the Crystallography Open Database"}, "values": {"band_gap_by_G₀W₀_from_HSE06_in_eV": 4.63, "least_direct_gap_by_G₀W₀_from_HSE06_in_eV": 4.76, "excess_of_the_least_direct_gap_over_the_band_gap_by_G₀W₀_from_HSE06_in_eV": 0.13}, "notes_on_the_results": {"notes": ["Band gap by G₀W₀: 4.63 eV, indirect, from a point near k = (0.33, 0.41, 0) to a point near k = (0.47, 0.03, 0.08). The least direct gap is 4.76 eV, at a point near k = (0.47, 0.01, 0). Here k is in the reciprocal axes of the conventional cell.", "In HSE06, G₀W₀'s two edge states lie 3.75 eV apart. With bare exact exchange in place of HSE06's exchange and correlation they would lie 11.1 eV apart, so screening takes back 6.5 eV. The quasiparticles' weights Z are 0.79 at the top and 0.81 at the bottom.", "Convergence: 32 k-points, with the screening and the empty bands cut off at 100 eV, give an unconverged 4.48 eV. Extrapolating the mesh, from 16 and 32 points, changes that by −0.01 eV. Extrapolating the basis, by runs with harder PAW files and cutoffs of up to 260 eV on a coarser mesh, from r²SCAN, and by a remainder that is fitted to higher cutoffs in small cells, changes it by +0.16 eV. An edge lies between the mesh's points, where the correction is interpolated. The numerical error is about ±0.07 eV, mostly from the basis.", "Spin–orbit coupling narrows r²SCAN's gap by 0.14 eV."], "on_the_method": {"caveats": ["An edge lies between the mesh's points, where the correction is interpolated. The numerical error is about ±0.07 eV, mostly from the basis."], "uncertainty_of_the_calculation": {"band gap": "0.07 eV"}}}, "run_times": {"this_calculation": ["G₀W₀@HSE06 quasiparticle energies with their ground state (12 atoms, 16 k-points, 460 bands, 100 eV screening cutoff): 4.4 min on 4 vCPUs (Intel Xeon).", "G₀W₀@HSE06 quasiparticle energies with their ground state (12 atoms, 32 k-points, 460 bands, 100 eV screening cutoff): 3.7 min on 16 vCPUs (Intel Xeon).", "G₀W₀@r²SCAN quasiparticle energies with their ground state, 3 runs (12 atoms, 4 k-points): from 27 s (460 bands, 100 eV screening cutoff) to 2.6 min (924 bands, 165 eV screening cutoff) on 4 vCPUs (Intel Xeon), summing to 4.1 min.", "G₀W₀@r²SCAN quasiparticle energies with their ground state (12 atoms, 4 k-points, 1,769 bands, 260 eV screening cutoff): 7.3 min on 16 vCPUs (Intel Xeon).", "r²SCAN single point with band energies, 2 runs (12 atoms, 75 k-points): 6 s (bands at 5 k-points) and 12 s (bands at 4 k-points) on 4 vCPUs (Intel Xeon).", "r²SCAN+SOC single point with band energies (12 atoms, 75 k-points, with a search for the band edges over many further k-points): 3.7 min on 16 vCPUs (Intel Xeon).", "Together these used 4.5 vCPU-hours."]}}